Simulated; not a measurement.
{"formula": "Ca2InRuO6", "space_group": "P2_1/c", "property": "refractive index and optical absorption", "method": {"name": "r²SCAN by independent particles, moved to HSE06's gap, without excitons, local fields, phonons or spin–orbit coupling", "program": "dft", "known_error": "We have no test on magnets, and in our tests on 54 other crystals with direct gaps over 1.2 eV, it missed the refractive index measured below the gap by 3% on average."}, "notes": ["In a magnet one shift for all transitions is crude, and those within an ion's own shell, which colour many such crystals, are missing.", "Spin–orbit coupling, which is left out, may change the gap and this spectrum.", "The onsets share the error of HSE06's gap. In our one test on a magnet of a 4d or 5d metal HSE06's gap was about 2 eV wider than the measured one, and in 44 magnetic insulators of 3d metals it missed by 0.7 eV on average.", "The remaining notes are on the crystal's structure and ground state.", "r²SCAN can choose the wrong magnetic order, or give one to a crystal that really has none."], "caution": "The crystal's structure or ground state is in some doubt; see the notes after the results.", "values": {"refractive_index_at_long_wavelengths": 2.28, "electronic_permittivity": 5.2, "refractive_index_at_589_nm": 2.43, "refractive_index_at_589_nm_by_polarisation": {"at 55° from a": 2.4, "at 23° from c": 2.43, "at 15° from b": 2.48}, "birefringence_at_long_wavelengths": 0.049, "birefringence_at_589_nm": 0.08, "abbe_number": null, "onset_of_direct_absorption_at_1_per_μm_eV": 2.79, "onset_above_band_gap_eV": 0.32, "onset_of_direct_absorption_at_10_per_μm_eV": 2.99, "direct_absorption_at_589_nm_per_μm": 0, "efficiency_of_an_ideal_solar_cell_0.5_μm_thick_by_direct_absorption_percent": 7.2}, "structure": {"cell": {"a": 5.462, "b": 5.677, "c": 9.534, "beta": 124.8}, "sites": [["Ca", "4e", 0.2644, 0.0587, 0.7486], ["In", "2a", 0, 0, 0], ["Ru", "2d", 0.5, 0, 0.5], ["O", "4e", 0.1575, 0.039, 0.2628], ["O", "4e", 0.2611, 0.6884, 0.0516], ["O", "4e", 0.3756, 0.2138, 0.0585]], "relaxed_in": "r²SCAN", "starting_structure": "a calculated one from the Alexandria database"}, "ground_state": {"method": "r²SCAN", "program": "dft", "energy_above_hull_meV_per_atom": 0, "magnetic_order": "antiferromagnetic"}, "notes_on_the_results": {"notes": ["Every transition is moved up by 1.24 eV, which makes the least direct gap 2.55 eV, as in HSE06. The band gap in HSE06 is 2.48 eV, and without phonons nothing is absorbed between the two.", "The transition across r²SCAN's least direct gap is forbidden or nearly so: its Kane energy 2|p|²/m is under 0.01 eV. No transition at that point up to 3.0 eV higher has a mean Kane energy of 1 eV.", "Some polarisation reaches 1 per μm at 2.76 eV, and at 2.87 eV all of them do, a spread of 0.10 eV. The first polarisation lies at 19° from b and the last at 28° from c, 83° apart.", "Up to 10 eV, the mean ε₂, smoothed, has peaks of 3.0 at 3.1 eV, 6.7 at 4.1 eV, 5.2 at 6.1 eV and 5.0 at 6.9 eV.", "The mean index rises by 0.1807 from 656 to 486 nm, for an Abbe number of 7.9, which doesn't count, since the crystal absorbs at or near those wavelengths.", "Sunlight (AM1.5G) offers 6.5 mA/cm² above the band gap of 2.48 eV, of which a film 500 nm thick on a mirror, with no reflection at its front, absorbs 3.6 by direct transitions. With only the radiative loss of a perfect absorber with that gap, a film's efficiency would be 7.2%.", "The remaining notes are on the crystal's structure and ground state.", "Without a U, the gap in r²SCAN of a compound with moments on an open d shell can be several times too narrow.", "The ground state leaves out spin–orbit coupling, which is strong on Ru, and can change or remove the moments, and with them the order and any gap."]}, "run_times": {"this_property": ["HSE06 single point (40 atoms, 16 k-points, spin-polarised): 47 s on 32 vCPUs (AMD EPYC).", "r²SCAN single point with independent-particle optics, 2 runs (40 atoms, 96 k-points, spin-polarised): 98 s (1 k-point for the optics, 110 empty bands) and 1.8 h (169 empty bands) on 16 vCPUs (AMD EPYC).", "Together these used 30 vCPU-hours."]}}